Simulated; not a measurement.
{"formula": "NaCaB5O6(OH)6·5H2O", "space_group": "P-1", "property": "relaxed structure and ground state", "method": {"name": "optB88-vdW", "program": "VASP 6.6.1", "in_general": "The crystal is relaxed with density functional theory in VASP, a plane-wave PAW code, using optB88-vdW, a nonlocal van der Waals functional, with spin. DFT starts from a learned potential's guess (PET-MAD or PET-OMat) where that lies near the starting structure, and from the starting structure too where the guess goes far. A few collinear magnetic orders are tried wherever a moment survives, and the relaxation keeps the starting symmetry unless such an order lowers it. All this is at 0 K, for perfectly ordered crystals, without zero-point energy, spin–orbit coupling or a Hubbard U. VASP gives the energies, forces and stresses, and our own optimiser moves the atoms and the cell, with the stress corrected for the finite cutoff."}, "values": {"volume_Å3_per_atom": 8.38, "density_g_per_cm3": 2.01, "formation_energy_eV_per_atom": -1.728, "band_gap_eV": 5.19, "least_direct_gap_eV": 5.25, "magnetic_order": "none"}, "structure": {"cell": {"a": 6.608, "b": 8.712, "c": 12.784, "alpha": 105.34, "beta": 90.54, "gamma": 108.25}, "sites": [["Na", "2i", 0.2469, 0.4766, 0.0004], ["Ca", "2i", 0.2993, 0.1433, 0.526], ["H", "2i", 0.0328, 0.7873, 0.5548], ["H", "2i", 0.0928, 0.5851, 0.8415], ["H", "2i", 0.0656, 0.0846, 0.708], ["H", "2i", 0.0938, 0.099, 0.9193], ["H", "2i", 0.1269, 0.1466, 0.108], ["H", "2i", 0.1181, 0.4029, 0.3273], ["H", "2i", 0.132, 0.8245, 0.8178], ["H", "2i", 0.1782, 0.4345, 0.631], ["H", "2i", 0.2971, 0.0756, 0.7296], ["H", "2i", 0.3346, 0.1864, 0.9716], ["H", "2i", 0.291, 0.5817, 0.4907], ["H", "2i", 0.324, 0.8051, 0.091], ["H", "2i", 0.3307, 0.8018, 0.9641], ["H", "2i", 0.4257, 0.5351, 0.6447], ["H", "2i", 0.3935, 0.3604, 0.802], ["H", "2i", 0.4911, 0.4448, 0.1803], ["B", "2i", 0.104, 0.6473, 0.2278], ["B", "2i", 0.2229, 0.7634, 0.4284], ["B", "2i", 0.2097, 0.1884, 0.2753], ["B", "2i", 0.3335, 0.9472, 0.2995], ["B", "2i", 0.4276, 0.8244, 0.7698], ["O", "2i", 0.0022, 0.4851, 0.8627], ["O", "2i", 0.0626, 0.1105, 0.1711], ["O", "2i", 0.0755, 0.8409, 0.4953], ["O", "2i", 0.0947, 0.624, 0.3305], ["O", "2i", 0.1417, 0.3134, 0.3534], ["O", "2i", 0.1862, 0.19, 0.9808], ["O", "2i", 0.2122, 0.7967, 0.2089], ["O", "2i", 0.2076, 0.0613, 0.3309], ["O", "2i", 0.2202, 0.149, 0.7114], ["O", "2i", 0.2425, 0.7639, 0.8176], ["O", "2i", 0.3139, 0.4349, 0.5991], ["O", "2i", 0.3439, 0.701, 0.4941], ["O", "2i", 0.3827, 0.8967, 0.3943], ["O", "2i", 0.3948, 0.7755, 0.0238], ["O", "2i", 0.4316, 0.2654, 0.2436], ["O", "2i", 0.4643, 0.9704, 0.7419], ["O", "2i", 0.4841, 0.4646, 0.8555]], "relaxed_in": "optB88-vdW", "starting_structure": "a measured one from the Crystallography Open Database", "before_relaxation": {"space_group": "P-1", "cell": {"a": 6.678, "b": 8.816, "c": 12.87, "alpha": 104.98, "beta": 90.36, "gamma": 109.05}, "sites": [["Na", "2i", 0.2438, 0.4774, 0.0015], ["Ca", "2i", 0.3042, 0.1422, 0.5256], ["H", "2i", 0.025, 0.807, 0.545], ["H", "2i", 0.078, 0.555, 0.842], ["H", "2i", 0.088, 0.092, 0.718], ["H", "2i", 0.113, 0.12, 0.931], ["H", "2i", 0.122, 0.134, 0.127], ["H", "2i", 0.128, 0.379, 0.331], ["H", "2i", 0.147, 0.811, 0.813], ["H", "2i", 0.229, 0.439, 0.627], ["H", "2i", 0.285, 0.086, 0.73], ["H", "2i", 0.294, 0.192, 0.973], ["H", "2i", 0.302, 0.603, 0.478], ["H", "2i", 0.336, 0.798, 0.078], ["H", "2i", 0.338, 0.809, 0.979], ["H", "2i", 0.418, 0.513, 0.634], ["H", "2i", 0.421, 0.392, 0.816], ["H", "2i", 0.487, 0.445, 0.165], ["B", "2i", 0.1005, 0.6536, 0.23], ["B", "2i", 0.2166, 0.7656, 0.4263], ["B", "2i", 0.2179, 0.1891, 0.276], ["B", "2i", 0.3315, 0.9494, 0.2998], ["B", "2i", 0.4276, 0.8263, 0.7697], ["O", "2i", 0.0025, 0.4776, 0.8597], ["O", "2i", 0.0631, 0.1132, 0.1772], ["O", "2i", 0.0735, 0.842, 0.4932], ["O", "2i", 0.0888, 0.6299, 0.3308], ["O", "2i", 0.1639, 0.3183, 0.3531], ["O", "2i", 0.185, 0.1925, 0.9794], ["O", "2i", 0.2071, 0.8015, 0.211], ["O", "2i", 0.216, 0.065, 0.3323], ["O", "2i", 0.224, 0.1462, 0.7106], ["O", "2i", 0.2405, 0.7617, 0.813], ["O", "2i", 0.3302, 0.4293, 0.6021], ["O", "2i", 0.3317, 0.7008, 0.4915], ["O", "2i", 0.3792, 0.8976, 0.3934], ["O", "2i", 0.3893, 0.7748, 0.0235], ["O", "2i", 0.4333, 0.2591, 0.2398], ["O", "2i", 0.4664, 0.9711, 0.7424], ["O", "2i", 0.487, 0.4707, 0.8586]]}}, "measured": ["Measured at an unlisted temperature: a = 6.678 Å, b = 8.816 Å, c = 12.870 Å, α = 104.98°, β = 90.36° and γ = 109.05° (Ghose et al., American Mineralogist 63, 160, 1978; COD 9000600). The relaxed volume is 2.6% smaller. In the measured cell, the relaxed fractional coordinates put every atom but H within 0.15 Å of its measured place, and every H within 0.34 Å. A measured place of H is often rough, above all where it was found with X-rays, which hardly see H and put it too near the atom that it is bonded to."], "notes_on_the_results": {"notes": ["Relaxed NaCaB₅O₆(OH)₆·5H₂O: space group P-1, 80 atoms in the primitive cell, 8.38 Å³ per atom, 2.01 g/cm³", "Neighbours: Na has 6 O at 2.35 to 2.44 Å [NaO₆ octahedron, angles 83 to 106°]. Ca has 8 O at 2.38 to 2.57 Å [1 more O at 3.29 Å]. H1, H3, H4, H5, H6, H8, H13, H14, H15 and H16 have 1 O at 0.98 to 0.99 Å, and face 1 O at 1.78 to 1.97 Å (O–H···O 153 to 177°). H2, H7, H9, H10 and H12 have 1 O at 1.00 to 1.03 Å, and face 1 O at 1.55 to 1.71 Å (O–H···O 161 to 175°). H11 has 1 O at 0.98 Å, and faces 1 O at 2.15 Å (O–H···O 135°). B1 and B5 have 3 O at 1.36 to 1.39 Å. B2, B3 and B4 have 4 O at 1.46 to 1.52 Å. O1 has 1 H at 1.00 Å, 1 B at 1.39 Å and 2 Na at 2.41 and 2.44 Å. O2, O5 and O10 have 1 H at 0.98 to 1.03 Å and 1 B at 1.39 to 1.51 Å. O3 has 1 H at 0.99 Å, 1 B at 1.50 Å and 2 Ca at 2.51 and 2.54 Å. O4, O7, O15 and O16 have 2 B at 1.36 to 1.52 Å (119 to 123° apart). O6 and O14 have 2 H at 0.98 to 1.00 Å (106 to 110° apart) and 1 Na at 2.35 to 2.41 Å. O8 has 2 B at 1.46 and 1.47 Å (122° apart) and 1 Ca at 2.42 Å. O9 and O11 have 2 H at 0.98 to 1.00 Å (105 to 106° apart) and 1 Ca at 2.42 to 2.43 Å. O12 has 1 H at 0.98 Å, 1 B at 1.46 Å and 1 Ca at 2.38 Å. O13 has 2 B at 1.46 and 1.47 Å (121° apart) and 2 Ca at 2.49 and 2.57 Å. O17 has 2 H at 0.99 Å (106° apart) and 2 Na at 2.38 and 2.44 Å (Na–O–Na 84°). The shortest Na–Na distance is 3.24 Å and Ca–Ca 3.90 Å.", "The strongest bonds, judged by their lengths, form layers, and the shortest contact between those is H–O at 1.67 Å. Between atoms other than H it is O–O at 2.66 Å.", "DFT ends in this structure both from the starting structure and from a learned potential's guess.", "Formation energy: −1.728 eV per atom, from bcc Na (space group Im-3m), fcc Ca (space group Fm-3m), H₂ molecules, α-rhombohedral B (space group R-3m) and O₂ molecules.", "Magnetism: no moments survive from a start with parallel spins.", "Band gap (optB88-vdW): 5.19 eV, indirect, from the zone-boundary point k = (0, 0.5, −0.5) to Γ. The least direct gap is 5.25 eV, at Γ. Here k is in the reciprocal axes of the conventional cell."]}, "run_times": {"this_calculation": ["The learned potential PET-MAD, first guess at the structure, which DFT may not use (80 atoms): 41 s on 4 vCPUs (AMD EPYC).", "VASP, optB88-vdW single point, 2 runs (80 atoms, 8 k-points, spin-polarised, light settings): 7.9 to 9.5 min each on 32 vCPUs.", "The learned potential PET-OMat, finite-difference Hessian to precondition DFT's relaxation, 4 runs (80 atoms): 42 to 65 s each on 4 vCPUs, summing to 3.3 min.", "VASP, optB88-vdW relaxation, 3 runs (80 atoms): from 22 min (6 k-points, 8 steps) to 52 min (8 k-points, 12 steps) on 32 vCPUs (Intel Xeon), summing to 1.8 h.", "VASP, optB88-vdW relaxation, unconverged (80 atoms, 6 k-points, 26 steps): 92 min on 32 vCPUs (Intel Xeon).", "VASP, optB88-vdW single point with band energies (80 atoms, 18 k-points, bands at 130 k-points): 41 min on 32 vCPUs (AMD EPYC).", "Together these used 138 vCPU-hours."]}}